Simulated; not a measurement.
{"formula": "Ru2Si3", "space_group": "Pbcn", "property": "relaxed structure and formation energy", "method": {"name": "r²SCAN", "program": "dft", "known_error": "On alloys and other crystals with few anions or none in our tests, it missed measured formation enthalpies by 0.05 eV per atom and volumes by 1.5% on average."}, "notes": ["A learned potential took the relaxation's first steps, and DFT finished it. No distortion of lower symmetry was looked for, except any that an order of spins or orbitals brings, so the crystal may be unstable against one.", "The hull is built from a list of measured and predicted phases of these elements, in the same method. Most of those were relaxed by a learned potential and then loosely by DFT, which in a few left the potential's cell as it was.", "In our tests the cohesive energies of 22 transition metals missed by 0.4 eV per atom on average, and a compound carries its elements' errors in proportion.", "A label such as Ru1 counts that element's sites, in the structure's order.", "The formation energy is relative to hcp Ru and diamond Si.", "The relaxed crystal is itself among the listed phases, one from the Materials Project.", "In an intermetallic compound, boride, carbide or silicide of a transition metal, the gap in r²SCAN can be too wide as well as too narrow."], "caution": "Some of these results are doubtful; see the notes after them.", "values": {"formation_energy_eV_per_atom": -0.623, "energy_above_hull_meV_per_atom": 0, "cohesive_energy_eV_per_atom": 5.94, "band_gap_eV": 0.66, "gap_is_direct": true, "least_direct_gap_eV": 0.66, "density_g_per_cm3": 6.93, "volume_Å3_per_atom": 13.73, "magnetic_order": "none", "dimensions_of_bonding": 3, "is_polar": false, "nearest_neighbours_Å": {"Ru–Si": 2.32}, "neighbours": {"Ru1": "8 Si at 2.37 to 2.73 Å and 4 Ru (2 at 2.86 and 2 at 3.03 Å)", "Ru2": "6 Si (2 at 2.32, 2 at 2.37 and 2 at 2.46 Å) and 4 Ru (2 at 2.99 and 2 at 3.09 Å)", "Ru3": "7 Si at 2.35 to 2.52 Å and 4 Ru (3 at 2.99 and 1 at 3.03 Å)", "Si1": "5 Ru at 2.37 to 2.58 Å and 3 Si (1 at 2.62, 1 at 2.69 and 1 at 2.79 Å)", "Si2": "4 Ru at 2.32 to 2.46 Å and 2 Si at 2.72 and 2.77 Å", "Si3": "5 Ru at 2.35 to 2.73 Å and 4 Si at 2.62 to 2.79 Å"}, "lowest_mixture_of_other_formulas": [{"formula": "RuSi2", "space_group": "Cmce", "share_of_atoms": 0.6, "formation_energy_eV_per_atom": -0.566, "structure_is_from": "the Materials Project"}, {"formula": "RuSi", "space_group": "P2_13", "share_of_atoms": 0.4, "formation_energy_eV_per_atom": -0.66, "structure_is_from": "the Materials Project"}], "energy_above_that_mixture_meV_per_atom": -20}, "measured": ["The measured band gap is 0.84 eV, a direct gap, at an unstated temperature, by photothermal deflection spectroscopy, on a single crystal, taken here to be of the form with space group Pbcn (Lenssen et al., Journal of Applied Physics, 2001).", "A measured gap includes the effects of vibrations and of spin–orbit coupling, which usually narrow it, and an optical one is lower again by the exciton's binding. Where the gap is indirect, a value that isn't said to be direct or indirect may be the lowest direct gap.", "Measured: band gap 1.1 eV (300 K).", "Measured: band gap 1.04 eV (orthorhombic, single crystal, from electrical measurements).", "Measured: band gap 0.7 eV (low-temperature, thermal gap, approximate).", "Measured: band gap 0.7 eV (orthorhombic, resistivity vs temperature).", "Measured: density 6.96 g/cm³ (orthorhombic, X-ray density).", "Measured: density 6.95 g/cm³ (orthorhombic Ru2Ge3 type, X-ray density).", "Measured: density 6.96 g/cm³ (300 K).", "Measured: volume 13.45 Å³/atom (diffraction)."], "structure": {"cell": {"a": 11.084, "b": 8.946, "c": 5.537}, "sites": [["Ru", "4c", 0, 0.0399, 0.25], ["Ru", "4c", 0, 0.5761, 0.25], ["Ru", "8d", 0.2457, 0.1877, 0.2372], ["Si", "8d", 0.0739, 0.2061, 0.9427], ["Si", "8d", 0.1328, 0.3971, 0.3964], ["Si", "8d", 0.1792, 0.0631, 0.5869]], "relaxed_in": "r²SCAN", "before_relaxation": {"source": "a calculated one from the Materials Project", "space_group": "Pbcn", "cell": {"a": 11.091, "b": 8.951, "c": 5.543}, "sites": [["Ru", "4c", 0, 0.0399, 0.25], ["Ru", "4c", 0, 0.5762, 0.25], ["Ru", "8d", 0.2456, 0.1878, 0.2369], ["Si", "8d", 0.0741, 0.2056, 0.9418], ["Si", "8d", 0.1321, 0.3962, 0.3963], ["Si", "8d", 0.1797, 0.0628, 0.5868]]}}, "notes_on_the_results": {"notes": ["With a gap as narrow as this crystal's, r²SCAN can put the wrong valley lowest, as it does in Ge.", "Learned potentials relaxed some other structures of this formula and put them higher, and DFT didn't calculate them, so one may still be lower. Of those with another symmetry than this one, the nearest is in space group P-4c2, and is estimated to lie about 30 meV per atom higher.", "No moments survive from a start with parallel spins.", "The band gap is direct, at Γ."]}, "run_times": {"relaxation_and_ground_state": ["The learned potential PET-MAD, first guess at the structure, which DFT may not use (40 atoms): 13 s on 4 vCPUs (AMD EPYC).", "r²SCAN single point (40 atoms, 16 k-points, spin-polarised): 93 s on 4 vCPUs (AMD EPYC).", "r²SCAN single point, 2 runs (40 atoms): 17 s (90 k-points) and 20 s (96 k-points) on 16 vCPUs (AMD EPYC).", "r²SCAN relaxation (40 atoms, 32 k-points, 7 steps): 82 s on 16 vCPUs (AMD EPYC).", "r²SCAN single point with band energies, 2 runs (40 atoms, 54 k-points): 14 s (bands at 4 k-points) and 57 s (bands at 69 k-points) on 16 vCPUs (AMD EPYC).", "Together these used 58 vCPU-minutes."]}}